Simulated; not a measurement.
{"formula": "LiCrV(P2O7)2", "space_group": "P1", "property": "refractive index and optical absorption", "method": {"name": "r²SCAN+U by independent particles, moved to HSE06's gap, without excitons, local fields, phonons or spin–orbit coupling", "program": "dft", "known_error": "We have no test on magnets, and in our tests on 54 other crystals with direct gaps over 1.2 eV, it missed the refractive index measured below the gap by 3% on average."}, "notes": ["The onsets share the error of HSE06's gap. In our tests on 44 magnetic insulators of 3d metals, HSE06 missed the measured gap, mostly an edge of absorption, by 0.7 eV on average, and was usually too wide.", "Coordinates of k are in the reciprocal axes of the conventional cell.", "The remaining notes are on the crystal's structure and ground state.", "In our tests on oxides, the gap in r²SCAN with a U missed measured ones by 0.5 eV on average, and was about as often too wide as too narrow.", "r²SCAN+U can choose the wrong magnetic order, or give one to a crystal that really has none."], "caution": "Some of these results are doubtful; see the notes after them.", "structure": {"cell": {"a": 4.809, "b": 6.925, "c": 7.928, "alpha": 90.1, "beta": 90.53, "gamma": 107.9}, "sites": [["Li", "1a", -0.001, 0.0003, -0.0019], ["Cr", "1a", 0.6171, 0.5942, 0.8636], ["V", "1a", 0.0406, 0.0476, 0.3736], ["P", "1a", 0.0609, 0.4156, 0.0898], ["P", "1a", 0.2309, 0.8362, 0.6841], ["P", "1a", 0.4332, 0.8053, 0.1887], ["P", "1a", 0.6168, 0.2328, 0.5895], ["O", "1a", 0.0981, 0.8417, 0.5084], ["O", "1a", 0.216, 0.9276, 0.187], ["O", "1a", 0.2461, 0.3997, 0.9394], ["O", "1a", 0.2573, 0.5749, 0.2247], ["O", "1a", 0.4078, 0.693, 0.6881], ["O", "1a", 0.4245, 0.2235, 0.4336], ["O", "1a", 0.4442, 0.063, 0.7197], ["O", "1a", 0.5765, 0.8149, 0.0173], ["O", "1a", 0.6538, 0.868, 0.3311], ["O", "1a", 0.7066, 0.4263, 0.6871], ["O", "1a", 0.8005, 0.483, 0.0471], ["O", "1a", 0.8907, 0.1769, 0.538], ["O", "1a", 0.9738, 0.213, 0.1839], ["O", "1a", 1.0005, 0.8101, 0.8194]], "relaxed_in": "r²SCAN+U (U = 1 eV on Cr and 1 eV on V)", "starting_structure": "a calculated one from the Alexandria database"}, "values": {"refractive_index_at_long_wavelengths": 1.76, "electronic_permittivity": 3.09, "refractive_index_at_589_nm": 1.81, "refractive_index_at_589_nm_by_polarisation": {"at 40° from b": 1.77, "at 39° from c": 1.81, "at 44° from a": 1.85}, "birefringence_at_long_wavelengths": 0.064, "birefringence_at_589_nm": 0.08, "abbe_number": 14, "onset_of_direct_absorption_at_1_per_μm_eV": 2.89, "onset_above_band_gap_eV": 0.3, "onset_of_direct_absorption_at_10_per_μm_eV": 4.29, "direct_absorption_at_589_nm_per_μm": 0, "efficiency_of_an_ideal_solar_cell_0.5_μm_thick_by_direct_absorption_percent": 6.0}, "ground_state": {"method": "r²SCAN+U", "program": "dft", "energy_above_hull_meV_per_atom": 7, "magnetic_order": "ferromagnetic", "kind_of_order_is_decided_in_this_method": false}, "notes_on_the_results": {"notes": ["Every transition is moved up by 1.52 eV, which makes the least direct gap 2.76 eV, as in HSE06. The band gap in HSE06 is 2.59 eV, and without phonons nothing is absorbed between the two.", "The transition across r²SCAN+U's least direct gap, at the zone-boundary point k = (0, 0, 0.5), is weak: its Kane energy 2|p|²/m is 0.02 eV, as a mean over polarisations. No transition at that point up to 3.0 eV higher has a mean Kane energy of 1 eV.", "Some polarisation reaches 1 per μm at 2.76 eV, and at 2.93 eV all of them do, a spread of 0.17 eV. The first polarisation lies at 19° from a and the last at 43° from b, 87° apart.", "Up to 10 eV, the mean ε₂, smoothed by 0.1 eV, has peaks of 0.58 at 3.1 eV, 1.4 at 5.3 eV and 2.3 at 7.8 eV.", "Sunlight (AM1.5G) offers 5.2 mA/cm² above the band gap of 2.59 eV, of which a film 500 nm thick on a mirror, with no reflection at its front, absorbs 2.9 by direct transitions. With only the radiative loss of a perfect absorber with that gap, a film's efficiency would be 6.0%. That is as uncertain as the absorption near the edge.", "The shift exceeds the gap that it corrects, so the strength of the absorption near the edge is uncertain. Where that absorption is strong, the index is uncertain too, even at long wavelengths. In a magnet one shift for all transitions is crude, and those within an ion's own shell, which colour many such crystals, are missing.", "The remaining notes are on the crystal's structure and ground state.", "The magnetic order is undecided, since the lowest states are too close to rank with confidence."]}, "run_times": {"this_property": ["HSE06 single point with band energies (21 atoms, 32 k-points, bands at 8 k-points, spin-polarised): 1.9 min on 16 vCPUs (Intel Xeon).", "r²SCAN+U single point with independent-particle optics (21 atoms, 192 k-points, 96-point k-mesh for the optics, 137 bands, k·p interpolation between the k-points, spin-polarised): 2.2 min on 16 vCPUs (Intel Xeon).", "r²SCAN+U single point with independent-particle optics (21 atoms, 192 k-points, 1 k-point for the optics, 37 empty bands, spin-polarised): 5.9 min on 16 vCPUs (Intel Xeon).", "Together these used 2.7 vCPU-hours."]}}